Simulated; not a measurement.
{"step": "CH2OH* → CHOH* + H*", "face": "IrAl(110)", "about": "Part of a network of reactions for the thermal atomic layer deposition of IrAl on itself. The slab was cut from the crystal at rev-vdW-DF2's lattice (a = 3.006 Å), and is 6.5 Å thick, with its lowest 50% of atoms held and Al and Ir outermost. In rev-vdW-DF2 it had the lowest surface energy, by only 1 to 3%, of 8 endings of 5 low-index faces that aren't polar, each in its smallest cell, at chemical potentials midway between those of the film's equilibria with its two neighbouring solids. In rev-vdW-DF2's tests of this slab with Cl, CO and an adatom, a finer k-mesh than the energies' moved an energy of adsorption by up to 0.04 eV (2.2%), a wider cell (where the site was the same) by 0.02 eV (1.0%), and more held layers by 0.08 eV (4.1%), where the percentages are of those energies' mean size.", "method": "Plane-wave PAW DFT in our DFT code. rev-vdW-DF2 made the structures and vibrations, from starts that learned potentials proposed, and r²SCAN+rVV10, optB88-vdW and RPBE are single points on those structures. optB88-vdW is close kin to rev-vdW-DF2, so their agreement shows little, and RPBE has no dispersion, so it binds large fragments too weakly. A star marks what is adsorbed. Each fragment is alone in its cell on a clean face, where a film that grows is crowded and rough. Energies are electronic, with no zero-point energy unless they say so. The slab is Al32Ir32, with its lowest 32 atoms held, in a cell of 1.02 nm² by 22.5 Å, with a dipole correction. Its k-mesh is 2×2 shifted for structures and 3×3 for energies, which are extrapolated from a Gaussian smearing of 0.2 eV. Each energy had a search for lower electronic states. rev-vdW-DF2's also tested for a magnet, and the other methods have spin only where it found one. Wavenumbers are with the slab held still, so by the reduced mass the stretch of a bond to one of its atoms is too low, by up to about half where that atom is much the lighter. Reactants and products are each at their lowest found, and apart, from runs that aren't among those timed here. Atoms count as bonded within 1.22 times the sum of their covalent radii plus 0.1 Å, and hollows of different stacking aren't told apart.", "search": "The learned potential PET-MAD began 18 scans and 40 guesses with the bonds half made, and refined the lowest, which it also tried at 24 other places. Another learned potential climbed from 32 copies of the lowest tops. DFT tried 2 of the lowest paths, and a lower one may exist. Moves between sites and conformers are taken to be faster than the step. One calculator jumped between all these structures, which is the likely cause of any warning on its trajectory's energy.", "known_errors": ["Against 15 barriers of small molecules on Ru, Rh, Ir and NiAl, derived from measurements (three are those of functionals that match molecular beams, one of them RPBE), the mean absolute error was 0.41 eV (46% of the mean size) in rev-vdW-DF2, 0.50 (55%) in r²SCAN+rVV10, 0.35 (39%) in optB88-vdW and 0.16 (18%) in RPBE. On average rev-vdW-DF2 put the 7 from the gas 0.56 eV (77%) too low, the 5 splittings on the surface 0.29 eV (31%) too low and the 3 recombinations 0.28 eV (22%) too high. In rev-vdW-DF2, 29 differences between them of over 0.2 eV (0.87 on average) were 58% off, and 86% had the right sign. So rev-vdW-DF2 missed our pass mark (0.2 eV and 25%, with differences under 50% off and 85% right in sign). RPBE met it. Trends between faces are barely tested. No measured case had a halogen, a precursor or a large ligand, or was on Mo or a silicide.", "A random 162 steps were searched again on PET-MAD alone, about three times as hard and from another seed. In rev-vdW-DF2 its top was over 0.1 eV lower (about 14% of a typical barrier) in 24, and that much higher in 11. Only 10 of the lower ones were converged saddles that lead to the products, and those were at most 0.5 eV lower.", "As a test of the program alone, VASP made r²SCAN+rVV10 single points on the same structures for 1099 steps of smaller fragments without spin. Its barriers differed from our DFT code's by a mean 0.004 eV (0.6% of their mean size), and by at most 0.03."], "outcome": "The top is a saddle that was converged on DFT's forces, with a negative curvature along its mode. DFT relaxations from its two sides gave the structures before and after it. Those could stop at 0.05 eV/Å, so either may be a shelf and no true minimum.", "top_above_the_reactants_eV": {"rev-vdW-DF2": 0.61, "r²SCAN+rVV10": 0.54, "optB88-vdW": 0.75, "RPBE": 0.68, "range": "0.21 eV, 33% of their mean size (0.21 eV without RPBE)"}, "reaction_energy_eV": {"rev-vdW-DF2": -0.28, "r²SCAN+rVV10": -0.35, "optB88-vdW": -0.18, "RPBE": -0.37, "range": "0.19 eV, 64% of their mean size (0.17 eV without RPBE)", "signs": "agree"}, "rates": {"about": "By transition-state theory, at kT/h over the highest in free energy of the top and the two sides, with no tunnelling, diffusion or count of equivalent paths. Where two fragments meet, a constant is per site, and is to be multiplied by both coverages. The adsorbate's atoms vibrate harmonically on a rigid slab, with imaginary modes and those under 50 cm⁻¹ raised to that, which understates the entropy of what is loosely bound.", "°C": [200, 300, 400], "forward": {"rev-vdW-DF2_zero_point_change_to_the_top_eV": -0.14, "rev-vdW-DF2_prefactor_over_the_top_at_300_°C_per_s": "3.3e+12", "log10_rate_constant_per_s": {"rev-vdW-DF2": [7.5, 8.4, 9.0], "r²SCAN+rVV10": [8.2, 9.0, 9.6], "optB88-vdW": [6.1, 7.2, 8.0], "RPBE": [6.7, 7.8, 8.5], "range": [2.1, 1.8, 1.6], "range_without_RPBE": [2.1, 1.8, 1.6]}}, "backward": {"rev-vdW-DF2_zero_point_change_to_the_top_eV": -0.01, "rev-vdW-DF2_prefactor_over_the_top_at_300_°C_per_s": "7.3e+11", "log10_rate_constant_per_s": {"rev-vdW-DF2": [2.5, 4.1, 5.3], "r²SCAN+rVV10": [2.5, 4.1, 5.3], "optB88-vdW": [2.1, 3.8, 5.0], "RPBE": [0.8, 2.7, 4.1], "range": [1.7, 1.4, 1.2], "range_without_RPBE": [0.4, 0.3, 0.3]}}}, "in_rev-vdW-DF2": {"apart": {"CH2OH*": "C to 1 Ir; O to 1 Al", "CHOH*": "C to 1 Ir", "H*": "H to 1 Ir"}, "along_the_path": {"before": {"eV_against_the_top_on_the_structures_mesh": -0.73, "parting_C1–H3_Å": 1.1, "bonded": "C to 1 Ir; O to 1 Al"}, "top": {"eV_against_the_top_on_the_structures_mesh": 0.0, "parting_C1–H3_Å": 1.45, "bonded": "C to 1 Al and 2 Ir; H to 1 Ir; O to 1 Al"}, "after": {"eV_against_the_top_on_the_structures_mesh": -0.45, "parting_C1–H3_Å": 2.42, "bonded": "C to 1 Al and 2 Ir; H to 1 Ir; O to 1 Al"}}, "at_the_top": {"bonds_to_the_slab_Å": {"C1–Ir(s)": [2.08, 2.25], "C1–Al(s)": [2.5], "H3–Ir(s)": [1.69], "O4–Al(s)": [1.99]}, "own_bonds_Å": {"C1–H2": 1.1, "C1–O4": 1.5, "O4–H5": 0.98}, "bader_charge_e": -0.44, "bader_charges_e": {"C1": 0.07, "H2": 0.07, "H3": -0.0, "O4": -1.15, "H5": 0.57}, "work_function_eV": {"clean": 5.22, "with_it": 4.56}, "d_band_centre_of_the_bonded_atoms_when_clean_eV": -1.69, "largest_move_of_a_slab_atom_Å": 0.19, "wavenumbers_cm-1": "658i 192 208 343 346 555 599 639 752 1027 1095 1244 1883 2991 3513", "structure_Å": "C1 0.00 0.00 1.50; H2 -0.58 0.20 2.41; H3 0.56 1.34 1.59; O4 1.24 -0.73 1.92; H5 0.99 -1.57 2.35; Al(s) 1.71 -1.04 0.01; Ir(s) -1.03 -0.81 -0.12; Ir(s) 0.59 1.50 -0.08"}}, "run_times": ["a search for a fragment's poses with the learned potential PET-MAD (69 atoms): 115 s on 16 vCPUs (AMD EPYC).", "a search for a step's saddles with the learned potential PET-MAD (69 atoms): 485 s on 16 vCPUs (AMD EPYC).", "rev-vdW-DF2 search for a saddle and its ends in our DFT code, with the learned potential PET-MAD choosing the steps (69 atoms): 1,408 s on 16 vCPUs (Intel Xeon).", "rev-vdW-DF2 relaxation of a slab in our DFT code (64 atoms): 18 s on 16 vCPUs (AMD EPYC).", "rev-vdW-DF2 single point on a slab in our DFT code, with a search for lower electronic states, 3 runs (64 to 69 atoms): 18 to 175 s each on 16 vCPUs (AMD EPYC).", "r²SCAN+rVV10 single point on a slab in our DFT code, with a search for lower electronic states, 2 runs (64 to 69 atoms): 67 to 93 s each on 16 vCPUs (AMD EPYC).", "optB88-vdW single point on a slab in our DFT code, with a search for lower electronic states, 2 runs (64 to 69 atoms): 24 to 32 s each on 16 vCPUs (AMD EPYC).", "RPBE single point on a slab in our DFT code, with a search for lower electronic states, 2 runs (64 to 69 atoms): 18 to 21 s each on 16 vCPUs (AMD EPYC).", "searches for saddles and their ends with a learned potential, and not DFT (69 atoms): 14 s on one shared H100.", "rev-vdW-DF2 force constants of an adsorbate by finite differences in our DFT code (69 atoms): 907 s on 16 vCPUs (Intel Xeon)."]}